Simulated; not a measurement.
{"formula": "GaPOS3", "space_group": "P1", "property": "large polarons", "method": {"name": "r²SCAN, by Fröhlich's model and Feynman's solution of it, from the band masses, the Born charges and the vibrations at Γ", "program": "dft", "known_error": "In our tests on six simple semiconductors and halides, the electrons' coupling lay within 20% of the value that follows from measurements in five (listed by Devreese, arXiv:cond-mat/0004497) and was half of it in CuCl (whose measured phonon we took from memory), and holes, edges of d or f bands and compounds of Pb, Bi or Po weren't tested."}, "notes": ["Masses are in electron masses, at the polar phonons' energy from each band edge, and α is the Fröhlich coupling. The model leaves out short-range forces, which can trap a carrier whatever its α.", "Here k is in the reciprocal vectors of the cell that is given.", "The remaining notes are on the crystal's structure and ground state.", "The gap in r²SCAN is typically 20 to 30% too narrow, by our tests."], "caution": "Some of these results are doubtful; see the notes after them.", "structure": {"cell": {"a": 5.267, "b": 5.681, "c": 5.624, "alpha": 119.63, "beta": 115.01, "gamma": 91.4}, "sites": [["Ga", "1a", 0, 0, 0], ["P", "1a", 0.7671, 0.2409, 0.4839], ["O", "1a", 0.8597, 0.0136, 0.2656], ["S", "1a", 0.1234, 0.5986, 0.7836], ["S", "1a", 0.4222, 0.3528, 0.2632], ["S", "1a", 0.6344, 0.1056, 0.7001]], "relaxed_in": "r²SCAN", "starting_structure": "a calculated one from the Open Quantum Materials Database"}, "values": {"electron_frohlich_coupling": null, "electron_polaron_binding_meV": null, "electron_polaron_mass_m_e": null, "hole_frohlich_coupling": null, "hole_polaron_binding_meV": null, "hole_polaron_mass_m_e": null, "mean_longitudinal_polar_phonon_meV": 46}, "ground_state": {"method": "r²SCAN", "program": "dft", "energy_above_hull_meV_per_atom": 61, "magnetic_order": "none"}, "notes_on_the_results": {"notes": ["ε∞ is 4.41 and ε₀ is 7.13, and 1/ε∞ − 1/ε₀, as a mean over directions, is 0.0860. The longitudinal polar modes that screen most lie between 20 and 123 meV. One mean stands for them only roughly.", "Electrons, at a point near k = (0.09, −0.19, 0.53): the conductivity mass is 0.81, and α uses ⟨√m⟩² = 0.86. Summed over the polar modes, α is 1.43, and with a mean phonon of 46 meV the length √(ħ/2mω) is 9.8 Å. The polaron is bound by 67.8 meV, and its mass is 1.1. None of these numbers for the electrons counts as a value, since in r²SCAN another valley at a point near k = (0.3, −0.33, 0.25), or a flat stretch of the band, lies within 0.05 eV of their edge, and the model leaves that out.", "Holes, at a point near k = (0.12, 0.64, −0.37): the conductivity mass is 1.6, and α uses ⟨√m⟩² = 1.8. Summed over the polar modes, α is 2.05, and with a mean phonon of 46 meV the length √(ħ/2mω) is 6.8 Å. The polaron is bound by 97.8 meV, and its mass is 2.5. With the band's anisotropy, the coupling is taken to add to the polaron's mass as α = 2.26 would in a round band. By direction and band, the masses run from about 1.1 to 4.4 or more, so one mass stands for them only roughly. None of these numbers for the holes counts as a value, since in r²SCAN another valley at the zone-boundary point k = (0.5, 0.5, −0.5), or a flat stretch of the band, lies within 0.05 eV of their edge, and the model leaves that out."]}, "run_times": {"this_property": ["r²SCAN DFPT Γ-point phonons, permittivity and Born charges with their ground state (6 atoms, 80 k-points, further k-points of its own for the field's response): 13 s on 16 vCPUs (AMD EPYC).", "r²SCAN single point with band energies, 2 runs (6 atoms, 80 k-points, bands at 393 k-points): 6 to 12 s each on 16 vCPUs.", "r²SCAN single point with band energies, 6 runs (6 atoms, 80 k-points): from 4 s (bands at 15 k-points) to 8 s (bands at 36 k-points) on 4 vCPUs, summing to 33 s.", "Together these used 10 vCPU-minutes."]}}